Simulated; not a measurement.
{"formula": "NiAuF6", "space_group": "C2/c", "property": "Mössbauer parameters", "of": {"nucleus": "197Au"}, "method": {"name": "r²SCAN", "program": "dft", "known_error": "Those of linear gold(I) were 11 to 38% too small, and those of square-planar gold(III) up to 1.9 mm/s off, most of all where the measured one is near zero. These runs use the DFT code's usual PAW data, as the ground state did."}, "notes": ["The hyperfine field rests on the calculated magnetic order, leaves out its orbital and dipolar parts, which can be as large, and isn't given as a value. It has hardly been tested at this nucleus, and may be several times off.", "Spin–orbit coupling is left out, which can move the gradients at and beside Au. In our tests it moved some heavy elements' by next to nothing, and Bi's in Bi₂Se₃ by over half.", "The gradients are those of the magnetic state, whose order, uneven filling of the orbitals or slight distortion can give a site a gradient or an asymmetry that the structure's symmetry forbids.", "The line was fitted to shifts from −1.47 to +2.45 mm/s, so one outside that range may be further off.", "The remaining notes are on the crystal's structure and ground state.", "r²SCAN+U can choose the wrong magnetic order, or give one to a crystal that really has none."], "caution": "The crystal's structure or ground state is in some doubt; see the notes after the results.", "values": {"sites": {"Au": {"isomer_shift_mm_per_s": null, "quadrupole_splitting_mm_per_s": -2.86, "Vzz_1e21_V_per_m2": -26.9, "asymmetry": 0.02, "Vzz_axis": "towards a neighbouring F", "contact_hyperfine_field_T": null}}}, "structure": {"cell": {"a": 4.992, "b": 8.355, "c": 9.411, "beta": 93.05}, "sites": [["Ni", "4e", 0, 0.3372, 0.25], ["Au", "4a", 0, 0, 0], ["F", "8f", 0.1523, 0.1659, 0.1263], ["F", "8f", 0.1576, 0.4928, 0.1304], ["F", "8f", 0.1626, 0.1664, 0.6223]], "relaxed_in": "r²SCAN+U (U = 2.4 eV on Ni)", "starting_structure": "a calculated one from the Alexandria database"}, "ground_state": {"method": "r²SCAN+U", "program": "dft", "energy_above_hull_meV_per_atom": 54, "magnetic_order": "ferrimagnetic"}, "notes_on_the_results": {"notes": ["The parameters are for atoms at rest. Velocities are for the γ ray of 77.3 keV. They are calculated without the U, on the structure and in the magnetic order that r²SCAN+U gave. The splitting has the sign of eQVzz, for the ground level's tabulated quadrupole moment Q of +547 mb (Stone, IAEA, INDC(NDS)-0833, 2021).", "At Au the isomer shift comes out as −2.15 mm/s.", "At Au the calculation gives a contact hyperfine field of +50.5 T, counted as positive along the crystal's net spin moment.", "By Löwdin's projections in the DFT code, Au's d orbitals hold 8.56 electrons, and dxy + dx²−y² − (dxz + dyz)/2 − dz² is −0.47, with z along the axis of Vzz. These counts move charge from anions to cations, so they compare only between sites with like neighbours, and to about 0.03 electron. A positive imbalance makes Vzz more positive, but uneven p orbitals, which aren't counted, often outweigh it.", "The isomer shift is against a source in Pt, from the density at the nucleus by a straight line that is fitted to the measured shifts of 12 sites. It misses those by nearly a fifth of their range, so the shift isn't given as a value.", "The remaining notes are on the crystal's structure and ground state.", "The crystal's relaxation began in space group P-31c with 16 atoms in the primitive cell, and didn't keep that symmetry.", "The crystal has moments on Au, which has no U, and in our tests on such compounds the gap in r²SCAN+U was typically a third of HSE06's."]}, "run_times": {"this_property": ["r²SCAN single point with electric field gradients (32 atoms, 96 k-points, spin-polarised): 47 s on 16 vCPUs (Intel Xeon).", "r²SCAN single point, 2 runs (32 atoms, spin-polarised): 10 s (24 k-points) and 42 s (96 k-points) on 16 vCPUs (AMD EPYC).", "r²SCAN single point (32 atoms, 96 k-points, spin-polarised): 94 s on 16 vCPUs (AMD EPYC).", "Together these used 51 vCPU-minutes."]}}